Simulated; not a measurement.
{"material": "amorphous Al₀.₇Be₀.₃O₁.₁₆N₀.₁₃ on GaN", "family": "amorphous insulators on GaN and silicon carbide", "design": {"channel": "GaN", "host": "Al", "guest": "Be", "share": 0.3, "nitrogen": 0.1}, "what": "band alignment of amorphous Al₀.₇Be₀.₃O₁.₁₆N₀.₁₃ on GaN(0001)", "method": "The line-up is the mean of 10 stacks in r²SCAN, and the insulator's edges are the median of 6 vibrating cells in dielectric-dependent PBE0. All were quenched with the learned potential PET-MAD. The channel's edges are HSE06's, with spin–orbit coupling. The code is our DFT code, but for the channel's lattice and spin–orbit shift and the permittivity, which are VASP's. The interfaces are abrupt, with no interlayer. A stack has a gap if r²SCAN gives it over 0.3 eV at its one k-point. The others are averaged in, and the barriers are unsound if they are the majority. The optical permittivity is from r²SCAN in VASP.", "check_against_measurements": {"summary": "Barriers for holes were compared with 18 photoemission values from three groups, mostly of simple oxides on GaN. A change of insulator within one group's values was 0.63 eV off, against 1.03 eV for predicting no change, but among the metal oxides alone it was hardly better than predicting no change. Barriers for electrons failed the same check (1.6 eV off, no better than no change), and oxynitrides, the interface's own dipole and the other properties are unchecked.", "properties": {"barrier for holes": {"bar": "missed, with an error in a change of 0.63 eV, where 0.5 was allowed and predicting no change gives 1.03", "least_change_taken_as_resolved": "0.65 eV"}}, "failed": {"barrier for electrons": "an error in a change of 1.63 eV, against a bar of 0.50 and 1.60 for predicting no change"}}, "known_limit": "Against 12 measured cases on GaN and SiC, ten of this method's conduction edges were within about 0.8 eV, as often high as low. MgO's was about 3 eV too low, and that of an oxide of Al and Ti 1.5 eV too high. So a change in the barrier for electrons between insulators was no better than predicting none.", "caveats": ["By our own rule, a cell is partly crystallised if its cations' strongest Bragg peak is over half a perfect crystal's. Glassy ones have 0.15 to 0.4 of it, and some lie between.", "The hybrid's gaps of these glasses can miss those of real films by about 2 eV either way. Silica's is 9.9 eV against a measured 8.9 (Afanas'ev and Stesmans, 2000), and MgO's barriers on GaN are 2.3 eV for holes and 0.1 for electrons, against a measured 1.2 and 2.8 (Supardan and colleagues, 2019)."], "against_photoemission": "This very pair wasn't compared. In the check's Al₂O₃ on GaN, the insulator's conduction edge over the channel's valence edge is 0.13 eV above the median of 3 series of measurements (whose values span 0.8 eV), and the barrier for holes is within 0.1 eV of the median of 2 series of measurements (whose values span 0.8 eV). Nitrogen moves the valence edge, and this design may miss by another amount.", "percent_of_stacks_with_a_gap": 90.0, "channel_gap_ev": 3.154, "values": {"electron_barrier_ev": 2.421, "hole_barrier_ev": 0.88, "insulator_gap_ev": 6.455}, "standard_errors_of_sampling": {"electron_barrier_ev": 0.157, "hole_barrier_ev": 0.179, "insulator_gap_ev": 0.091}, "partly_crystallised_but_counted_with_the_rest": {"stacks": "0 of 10", "cells_of_the_glass": "0 of 6"}, "definitions": "The barrier for holes is the channel's valence edge less the insulator's, and that for electrons is the insulator's conduction edge less the channel's. By our own rule, the glass's valence edge passes over one filled level for every 20 anions, which in oxides usually puts it 0.2 to 0.7 eV under the highest, and with nitrogen can put it further. Its conduction edge passes over up to as many empty levels that are spread over fewer than ten atoms.", "run_times": ["r²SCAN and HSE06 on the channel's crystal in our DFT code (4 atoms): 11 s on 16 vCPUs (Intel Xeon).", "melt, quench and vibrations of the glass with PET-MAD, 6 runs (137 atoms): 1,790 to 4,891 s each on 4 vCPUs (AMD EPYC, Intel Xeon).", "r²SCAN relaxation of the glass in our DFT code, 6 runs (137 atoms): 186 to 353 s each on 16 vCPUs (Intel Xeon).", "levels of the glass in our DFT code, once with HSE06 and twice with dielectric-dependent PBE0, 6 runs (137 atoms): 240 to 416 s each on 16 vCPUs (Intel Xeon).", "melt and quench of the insulator on the channel with PET-MAD, 10 runs (314 atoms): 966 to 2,227 s each on 16 vCPUs (AMD EPYC, Intel Xeon).", "r²SCAN relaxation of the stack in our DFT code, 10 runs (404 atoms): 318 to 654 s each on 16 vCPUs (Intel Xeon)."]}